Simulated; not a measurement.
{"formula": "CuTeSe2", "space_group": "Cm", "property": "electric field gradients and quadrupole couplings", "method": {"name": "r²SCAN+rVV10", "program": "dft", "known_error": "In our tests on 74 crystals, 83 quadrupole couplings of various elements lay typically 10% from the measured ones, and within 25% four times in five, though small ones can be far off."}, "notes": ["The gradients are for atoms at rest. Vzz is the tensor's principal value of largest size. A coupling is the size of eQVzz/h, for the isotope's tabulated quadrupole moment Q (Stone, IAEA, INDC(NDS)-0833, 2021). A site's number counts its element's sites in the structure's order.", "Spin–orbit coupling is left out, which can move the gradients at and beside Te. In our tests it moved some heavy elements' by next to nothing, and Bi's in Bi₂Se₃ by over half."], "caution": "Some of these results are doubtful; see the notes after them.", "values": {"sites": {"Cu1": {"Vzz_1e21_V_per_m2": 1.73, "asymmetry": 0.92, "Vzz_axis": "along b", "isotope": "63Cu", "quadrupole_coupling_size_MHz": 9.18, "highest_NQR_line_MHz": 5.2}, "Cu2": {"Vzz_1e21_V_per_m2": -1.96, "asymmetry": 0.92, "Vzz_axis": "at 74° to its shortest bond (to Se)", "isotope": "63Cu", "quadrupole_coupling_size_MHz": 10.4, "highest_NQR_line_MHz": 5.9}, "Te1": {"Vzz_1e21_V_per_m2": -58.9, "asymmetry": 0.3}, "Te2": {"Vzz_1e21_V_per_m2": -48.6, "asymmetry": 0.66}, "Se1": {"Vzz_1e21_V_per_m2": 29.6, "asymmetry": 0.23}, "Se2": {"Vzz_1e21_V_per_m2": 36.1, "asymmetry": 0.24}, "Se3": {"Vzz_1e21_V_per_m2": 34.3, "asymmetry": 0.09}, "Se4": {"Vzz_1e21_V_per_m2": 37.8, "asymmetry": 0.05}}}, "structure": {"cell": {"a": 14.768, "b": 3.71, "c": 9.081, "beta": 125.97}, "sites": [["Cu", "2a", 0, 0, 0], ["Cu", "2a", 0.2231, 0, 0.8501], ["Te", "2a", 0.4019, 0, 0.3222], ["Te", "2a", 0.7295, 0, 0.4702], ["Se", "2a", 0.1866, 0, 0.0709], ["Se", "2a", 0.4327, 0, 0.0685], ["Se", "2a", 0.6519, 0, 0.6542], ["Se", "2a", 0.9381, 0, 0.6951]], "relaxed_in": "r²SCAN+rVV10", "starting_structure": "a calculated one from the Alexandria database"}, "ground_state": {"method": "r²SCAN+rVV10", "program": "dft", "energy_above_hull_meV_per_atom": 96, "magnetic_order": "none"}, "notes_on_the_results": {"notes": ["By Löwdin's projections, Cu1's d orbitals hold 9.71 electrons, and dxy + dx²−y² − (dxz + dyz)/2 − dz² is +0.02, with z along the axis of Vzz; Cu2's d orbitals hold 9.74 electrons, and dxy + dx²−y² − (dxz + dyz)/2 − dz² is −0.03, with z along the axis of Vzz. These counts move charge from anions to cations, so they compare only between sites with like neighbours, and to about 0.03 electron. A positive imbalance makes Vzz more positive, but uneven p orbitals, which aren't counted, often outweigh it.", "At Te1, Te2, Se1, Se2, Se3 and Se4, a coarser mesh of k-points may change the gradient by up to a quarter, or by 0.04 × 10²¹ V/m² where it is small.", "Where the asymmetry is near 1, Vzz's sign and axis say little.", "The remaining notes are on the crystal's structure and ground state.", "The crystal's relaxation began in space group P1 with 8 atoms in the primitive cell, and ended within 0.03 Å of the higher symmetry of space group Cm.", "Started from a learned potential's guess instead, DFT relaxes the crystal into another form, with space group Pm and 24.17 Å³ per atom, which is 16 meV per atom lower, and which the energy above the hull doesn't count."]}, "run_times": {"this_property": ["r²SCAN+rVV10 single point with electric field gradients, 2 runs (8 atoms): 44 s (1,008 k-points) and 1.7 min (1,980 k-points) on 16 vCPUs (AMD EPYC).", "r²SCAN+rVV10 single point (8 atoms, 462 k-points): 47 s on 16 vCPUs (AMD EPYC).", "Together these used 52 vCPU-minutes."]}}